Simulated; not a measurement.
{"formula": "VRh4Al5", "space_group": "P4/mmm", "property": "magnetic ground state among collinear orders", "method": {"name": "r²SCAN", "program": "dft", "known_error": "On metals of V to Ni other than oxides and halides in our tests, it told rightly whether a magnet has a net moment or is an antiferromagnet in 82 of 96, made strong magnets' net moments 14% too large on average, and gave moments to 13 of 22 that have no magnetic order. Its competing phases and elements may have used any of our builds. Put on one zero, their energies agreed within 0.13 meV per atom in nine of ten, but about one magnetic run in fifty ended in another state."}, "notes": ["The moments are spins alone, and a site's is that within a sphere whose radius is about 0.4 of its atom's shortest bond.", "A label such as Rh1 counts that element's sites, in the structure's order.", "Plain r²SCAN's moments in the antiferromagnetic metals that we tested were about right where the measured ones are large, but 1 to 2 μB too high where those are about 2 μB or less. Plain r²SCAN also gives moments, small or large, to many metals that have no magnetic order."], "caution": "Some of these results are doubtful; see the notes after them.", "structure": {"cell": {"a": 2.981, "c": 15.179}, "sites": [["V", "1a", 0, 0, 0], ["Rh", "2g", 0, 0, 0.2056], ["Rh", "2g", 0, 0, 0.4021], ["Al", "1d", 0.5, 0.5, 0.5], ["Al", "2h", 0.5, 0.5, 0.1079], ["Al", "2h", 0.5, 0.5, 0.3032]], "relaxed_in": "r²SCAN", "starting_structure": "a calculated one from the Alexandria database"}, "values": {"magnetic_order": "antiferromagnetic", "kind_of_order_is_decided_in_this_method": true, "net_moment_μB_per_formula_unit": 0.0, "site_moments_μB": {"V": [1.88, -1.88], "Rh1": [0.03, -0.03]}, "list_of_orders": [{"order": "the ground state's order (spins opposed in all of the V–V pairs at 2.98 Å and all at 15.18 Å)", "energy_meV_per_magnetic_atom": -147}, {"order": "spins opposed in all of the V–V pairs at 2.98 Å and none at 15.18 Å", "energy_meV_per_magnetic_atom": -142}, {"order": "spins opposed in half of the V–V pairs at 2.98 Å and all at 15.18 Å (1.2 μB on V)", "energy_meV_per_magnetic_atom": -27}, {"order": "no moments", "energy_meV_per_magnetic_atom": 0}]}, "ground_state": {"method": "r²SCAN", "program": "dft", "energy_above_hull_meV_per_atom": 31}, "notes_on_the_results": {"notes": ["By their coarse meshes of k-points, the list's energies can be several meV off.", "Spins are opposed in all of the V–V pairs at 2.98 Å and in none at 4.22 Å. The spins form alternating (111) layers, 2.1 Å apart. Only some starts reach its moments, and DFT often gives such a metal moments that the real one lacks, so this one's may not be real.", "This is the lowest state found from 15 collinear starts. The list's distances and energies, per V, are from rougher runs with fewer k-points, on one structure close to the final one. With the two compared states relaxed and with the full k-points, this state lies 80 meV per V below the state without moments."]}}